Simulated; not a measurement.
{"formula": "RbCoF3", "space_group": "Pm-3m", "property": "the optical frequencies, with the atoms that move in each", "method": {"name": "lattice dynamics at Γ, starting from the crystal as relaxed in BEEF-vdW", "program": "VASP 6.6.1", "run_in": "BEEF-vdW", "as_run": ["VASP calculated the vibrations at Γ from displacements in BEEF-vdW, for the relaxed crystal, in its magnetic order and averaged over that order's domains."], "in_general": "The harmonic frequencies at the zone centre of the primitive cell are calculated in the ground state's own method and magnetic order, for a metal or an insulator. They leave out the longitudinal shift, anharmonicity and the rest of the zone, so they can't show that a crystal is stable. Against 15 or more crystals' measurements, r²SCAN's and HSE06's highest frequency was typically 2 or 3% off, more if soft. Our DFT code gives the force constants, or VASP the forces on displaced atoms, from which our own scripts take them. The scripts impose the crystal's symmetry and the acoustic sum rule, and find the modes."}, "notes": ["VASP calculated the vibrations at Γ from displacements in BEEF-vdW, for the relaxed crystal, in its magnetic order and averaged over that order's domains."], "structure": {"cell": {"a": 4.236}, "sites": [["Rb", "1a", 0, 0, 0], ["Co", "1b", 0.5, 0.5, 0.5], ["F", "3c", 0, 0.5, 0.5]], "relaxed_in": "BEEF-vdW", "starting_structure": "a calculated one from the Materials Cloud three-dimensional crystals database, as copied in the data set Massive Atomic Diversity"}, "values": {"lowest_optical_vibration_at_Γ_in_cm⁻¹": 112, "highest_vibration_at_Γ_without_the_longitudinal_shift_in_cm⁻¹": 301}, "notes_on_the_results": {"notes": ["Optical vibrations at Γ in cm⁻¹, each with the element that has the largest share of its kinetic energy: 112 (×3, 57% Rb), 182 (×3, 100% F), 204 (×3, 60% F), 301 (×3, 96% F). In a polar crystal these are the transverse frequencies.", "Each element's frequency in cm⁻¹, if one of its atoms moved in every primitive cell, all in step, with the other atoms held, as a root mean square over sites and directions: Rb 86, Co 155 and F 221. The root mean square of all the frequencies at Γ, with the three acoustic ones as zero, is 189 cm⁻¹."]}, "run_times": {"this_calculation": ["VASP, BEEF-vdW forces in one displaced cell for Γ phonons, 8 runs (10 atoms, 196 k-points, spin-polarised): 6.0 to 11 min each on 16 vCPUs, summing to 64 min."]}}